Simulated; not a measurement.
{"material": "VP on AlGaN₂(10-10)", "family": "contacts to nitride semiconductors", "design": {"semiconductor": "AlGaN2", "face": "(10-10)", "contact": "VP"}, "name": "VP on AlGaN₂(10-10)", "semiconductor": "AlGaN2", "semiconductor_face": "(10-10)", "contact": "VP", "contact_structure": "relaxed from COD 1539250", "contact_space_group": "P6_3/mmc", "spin": "none, so any magnetic order is left out", "terminating_element": null, "segregated_element": null, "method": "Periodic cells of alternating semiconductor and contact, each with two interfaces and its own orientation of the contact, which takes the strain. The learned potential PET-MAD chose each cell's endings and arrangement. Our DFT code then relaxed all but the semiconductor's middle in r²SCAN (PAW, 480 eV). A barrier joins r²SCAN's Fermi level to the bulk's HSE06 band edges through the electrostatic potential in that middle, with spin–orbit coupling in the valence edge. It is the named face's, and the interface energy is the mean of that face's and the opposite one's. The interface energy is against the bulk semiconductor and the strained contact, whose strain energy is the learned potential's, at the chemical potentials given, which are in the middle of any range that is left free, and against the pure element for any added atoms. That with no reservoir has each cell at the potentials that favour it least, of those that the two crystals allow with the difference between the two mixed elements held as given. A relaxation has settled once its forces are under 0.12 eV/Å and the next step promises under 0.03 eV, or once they are under 0.35 eV/Å and two steps have gained under 0.03 eV.", "check_against_measurements": {"summary": "This method failed its comparison with measurements on such contacts. Against published electron barriers of 13 contacts on GaN and AlN, it was 1.16 eV off (root mean square), though studies of n-type and p-type layers differ by more than that among themselves. Within one study, the difference between two contacts was 1.00 eV off, which is worse than the 0.42 eV of predicting none. AlGaN₂, BN, most compounds and interface energies are unchecked. That comparison came before the search was made to favour stoichiometric faces, and a rerun of most of its cases was still worse than predicting none. The calculated gaps of GaN and AlN are 3.15 and 5.61 eV, against a measured 3.43 (Liu et al., MRS Proceedings) and 6.02 (Physical Review B 82, 075208, 2010). So these values are this method's, and aren't known to be a real contact's.", "properties": {}}, "notes": ["with one cell, the barrier is that of the arrangement found, and another search could give a different one", "this face is nonpolar, but the ordered crystal's two sides differ, so the barrier is one side's, and is rough, as the potential's slope in the semiconductor's middle is followed in a straight line to the face", "every interface is clean and at 0 K; the search lets the outer 3 to 4 Å of each crystal mix, which for a reactive metal can take up most or all of the contact, as that may be only 11 Å thick", "the search is short and can miss the lowest arrangement, and the barriers have no image lowering or band bending", "the k-mesh is shifted to leave out the zone's centre, so states at a band's very edge aren't sampled; a negative barrier means that the Fermi level lies in the band, and its size is rough", "VASP supplied the band edges' small steps from the k-mesh to the true extrema, and the spin–orbit shift", "the two mixed elements' chemical potentials differ as the energies of formation of AlN and GaN do, or as nearly as the contact allows", "in choosing the cells, any more or less N than a stoichiometric face has was priced at whichever end of the semiconductor's range of chemical potentials favours it least", "AlGaN₂ is an ordered crystal, which stands for the alloy with equal parts"], "electron_barrier_eV": 1.4, "hole_barrier_eV": 2.78, "hse06_band_gap_eV": 4.18, "interface_energy_J_per_m2": 2.2, "interface_energy_with_no_reservoir_J_per_m2": 3.08, "values_are": "means over the cells", "cells_without_a_result": 0, "barrier_standard_error_eV": 0.27, "barrier_standard_error_is": "from the 0.27 eV by which such a contact's cells usually scatter", "chemical_potentials_against_the_elements_eV": {"Al": -2.6, "Ga": -0.65, "N": -0.65, "V": -0.89, "P": -0.89}, "cells": [{"contact_face": "(0001)", "contact_strains_percent": [-0.1, -6.5], "area_angstrom2": 32.1, "formula": "Al16Ga18N34P16V20", "electron_barrier_eV": 1.4, "hole_barrier_eV": 2.78, "interface_energy_J_per_m2": 2.2, "rough_electron_barrier_at_the_opposite_face_eV": 1.35, "k_mesh": [6, 6, 1], "largest_force_eV_per_angstrom": 0.097, "relaxation_settled": true, "thickest_mixed_layer_angstrom": 0.0, "contact_atoms": 36, "contact_atoms_over_3.6_angstrom_from_the_semiconductors": 26, "structure_from_the_learned_potential": {"lattice_angstrom": [[3.145, 5.098, 0.0], [-3.145, 5.098, 0.0], [0.0, 1.562, 37.949]], "species": ["V", "V", "V", "V", "P", "P", "P", "P", "V", "V", "V", "V", "N", "N", "Ga", "Ga", "Al", "Al", "N", "N", "N", "N", "Ga", "Ga", "Al", "N", "Al", "N", "Ga", "N", "Ga", "N", "Al", "N", "Al", "N", "Ga", "N", "Ga", "N", "Al", "N", "Al", "N", "Ga", "N", "Ga", "N", "Al", "N", "Al", "N", "Ga", "N", "Ga", "N", "Al", "N", "Al", "N", "Ga", "N", "Ga", "N", "Al", "Al", "N", "N", "N", "N", "Ga", "Ga", "Al", "Al", "N", "N", "N", "N", "Ga", "Ga", "V", "V", "V", "V", "P", "P", "P", "P", "V", "V", "V", "V", "P", "P", "P", "P", "V", "V", "V", "V", "P", "P", "P", "P"], "cartesian_positions_angstrom": [[-0.002, 6.738, -15.157], [-0.002, 1.641, -15.157], [1.57, 4.159, -15.14], [-1.575, 4.159, -15.14], [-1.576, 5.937, -13.609], [1.57, 5.937, -13.609], [-0.002, 8.444, -13.478], [-0.002, 3.346, -13.478], [-1.573, 4.308, -12.025], [1.572, 4.308, -12.025], [-0.003, 1.486, -11.941], [-0.003, 6.583, -11.941], [-1.574, 5.69, -10.571], [1.571, 5.69, -10.571], [1.572, 7.655, -10.29], [-1.574, 7.655, -10.29], [-1.572, 5.107, -8.696], [1.573, 5.107, -8.696], [-1.572, 3.217, -8.542], [1.573, 3.217, -8.542], [0.0, 0.578, -7.774], [0.0, 5.676, -7.774], [0.001, 2.53, -7.665], [0.001, 7.627, -7.665], [0.001, 5.107, -5.906], [-0.0, 3.217, -5.893], [0.001, 0.01, -5.906], [-0.0, 8.314, -5.893], [-1.573, 2.55, -4.994], [1.573, 5.681, -4.994], [1.573, 2.55, -4.994], [-1.573, 5.681, -4.994], [1.573, 5.109, -3.178], [1.573, 3.217, -3.178], [-1.573, 5.109, -3.178], [-1.573, 3.217, -3.178], [0.0, 2.55, -2.27], [0.0, 0.584, -2.27], [0.0, 7.647, -2.27], [0.0, 5.681, -2.27], [0.0, 0.012, -0.454], [0.0, 8.314, -0.454], [0.0, 5.109, -0.454], [0.0, 3.217, -0.454], [1.573, 2.55, 0.454], [-1.573, 5.681, 0.454], [-1.573, 2.55, 0.454], [1.573, 5.681, 0.454], [-1.573, 5.109, 2.27], [-1.573, 3.217, 2.27], [1.573, 5.109, 2.27], [1.573, 3.217, 2.27], [0.0, 7.647, 3.178], [0.0, 5.681, 3.178], [0.0, 2.55, 3.178], [0.0, 0.584, 3.178], [0.0, 5.109, 4.994], [0.0, 3.217, 4.994], [0.0, 0.012, 4.994], [0.0, 8.314, 4.994], [-1.572, 2.552, 5.893], [1.572, 5.685, 5.903], [1.573, 2.552, 5.893], [-1.573, 5.685, 5.903], [1.573, 5.109, 7.697], [-1.572, 5.109, 7.697], [1.573, 3.215, 7.739], [-1.573, 3.215, 7.739], [0.0, 5.682, 8.604], [0.0, 0.584, 8.604], [0.0, 7.637, 8.618], [0.0, 2.539, 8.618], [0.001, 5.112, 10.396], [0.001, 10.209, 10.396], [-0.0, 8.333, 10.48], [-0.0, 3.236, 10.48], [-1.572, 5.706, 11.219], [1.573, 5.706, 11.219], [-1.572, 7.667, 11.379], [1.573, 7.667, 11.379], [1.574, 5.688, 13.145], [-1.572, 5.688, 13.145], [-0.002, 8.339, 13.357], [-0.001, 3.242, 13.357], [-0.002, 1.423, 14.749], [-0.002, 6.52, 14.749], [-1.575, 4.021, 14.832], [1.571, 4.021, 14.833], [-0.002, 3.175, 16.413], [-0.001, 8.273, 16.413], [-1.574, 5.752, 16.421], [1.571, 5.752, 16.421], [1.57, 7.475, 18.003], [-0.002, 10.017, 17.998], [-0.002, 4.92, 17.998], [-1.575, 7.475, 18.003], [-0.001, 8.284, 19.606], [1.571, 5.74, 19.603], [-1.574, 5.74, 19.603], [-0.001, 3.186, 19.606], [-1.575, 4.011, 21.194], [-0.002, 1.451, 21.212], [-0.002, 6.548, 21.212], [1.57, 4.011, 21.194]]}, "structure_relaxed_in_r2scan": {"lattice_angstrom": [[3.145, 5.098, 0.0], [-3.145, 5.098, 0.0], [0.0, 1.602, 37.944]], "species": ["V", "V", "V", "V", "P", "P", "P", "P", "V", "V", "V", "V", "N", "N", "Ga", "Ga", "Al", "Al", "N", "N", "N", "N", "Ga", "Ga", "Al", "N", "Al", "N", "Ga", "N", "Ga", "N", "Al", "N", "Al", "N", "Ga", "N", "Ga", "N", "Al", "N", "Al", "N", "Ga", "N", "Ga", "N", "Al", "N", "Al", "N", "Ga", "N", "Ga", "N", "Al", "N", "Al", "N", "Ga", "N", "Ga", "N", "Al", "Al", "N", "N", "N", "N", "Ga", "Ga", "Al", "Al", "N", "N", "N", "N", "Ga", "Ga", "V", "V", "V", "V", "P", "P", "P", "P", "V", "V", "V", "V", "P", "P", "P", "P", "V", "V", "V", "V", "P", "P", "P", "P"], "cartesian_positions_angstrom": [[-0.001, 6.722, -15.152], [-0.001, 1.624, -15.152], [1.572, 4.149, -15.125], [-1.574, 4.149, -15.125], [-1.574, 5.924, -13.604], [1.572, 5.924, -13.604], [-0.001, 8.434, -13.455], [-0.001, 3.337, -13.455], [-1.573, 4.313, -12.024], [1.572, 4.313, -12.024], [-0.001, 1.469, -11.932], [-0.001, 6.566, -11.932], [-1.573, 5.676, -10.572], [1.572, 5.676, -10.572], [1.572, 7.648, -10.285], [-1.573, 7.648, -10.285], [-1.573, 5.116, -8.704], [1.572, 5.116, -8.704], [-1.573, 3.232, -8.528], [1.572, 3.232, -8.528], [-0.0, 0.589, -7.763], [-0.0, 5.687, -7.763], [-0.0, 2.541, -7.669], [-0.0, 7.639, -7.669], [-0.0, 5.11, -5.918], [-0.0, 3.218, -5.88], [-0.0, 0.012, -5.918], [-0.0, 8.316, -5.88], [-1.573, 2.55, -4.994], [1.573, 5.681, -4.994], [1.573, 2.55, -4.994], [-1.573, 5.681, -4.994], [1.573, 5.109, -3.178], [1.573, 3.217, -3.178], [-1.573, 5.109, -3.178], [-1.573, 3.217, -3.178], [0.0, 2.55, -2.27], [0.0, 0.584, -2.27], [0.0, 7.647, -2.27], [0.0, 5.681, -2.27], [0.0, 0.012, -0.454], [0.0, 8.314, -0.454], [0.0, 5.109, -0.454], [0.0, 3.217, -0.454], [1.573, 2.55, 0.454], [-1.573, 5.681, 0.454], [-1.573, 2.55, 0.454], [1.573, 5.681, 0.454], [-1.573, 5.109, 2.27], [-1.573, 3.217, 2.27], [1.573, 5.109, 2.27], [1.573, 3.217, 2.27], [0.0, 7.647, 3.178], [0.0, 5.681, 3.178], [0.0, 2.55, 3.178], [0.0, 0.584, 3.178], [0.0, 5.109, 4.994], [0.0, 3.217, 4.994], [0.0, 0.012, 4.994], [0.0, 8.314, 4.994], [-1.573, 2.548, 5.899], [1.573, 5.684, 5.895], [1.573, 2.548, 5.899], [-1.573, 5.684, 5.895], [1.573, 5.102, 7.703], [-1.573, 5.102, 7.703], [1.573, 3.207, 7.725], [-1.573, 3.207, 7.725], [-0.0, 5.677, 8.596], [-0.0, 0.579, 8.596], [-0.0, 7.628, 8.621], [-0.0, 2.53, 8.621], [-0.0, 5.099, 10.408], [-0.0, 10.196, 10.408], [-0.0, 8.321, 10.448], [-0.0, 3.224, 10.448], [-1.573, 5.688, 11.228], [1.572, 5.688, 11.228], [-1.573, 7.663, 11.386], [1.572, 7.663, 11.386], [1.572, 5.703, 13.159], [-1.573, 5.703, 13.159], [-0.0, 8.366, 13.375], [-0.0, 3.269, 13.375], [-0.0, 1.471, 14.775], [-0.0, 6.569, 14.775], [-1.573, 4.052, 14.867], [1.572, 4.052, 14.867], [-0.0, 3.21, 16.446], [-0.0, 8.308, 16.446], [-1.573, 5.78, 16.428], [1.572, 5.78, 16.428], [1.572, 7.502, 18.035], [-0.0, 10.047, 18.021], [-0.0, 4.95, 18.021], [-1.573, 7.502, 18.035], [-0.0, 8.317, 19.622], [1.572, 5.77, 19.614], [-1.573, 5.77, 19.614], [-0.0, 3.22, 19.622], [-1.573, 4.046, 21.208], [-0.0, 1.481, 21.22], [-0.0, 6.578, 21.22], [1.572, 4.046, 21.208]]}}], "notes_on_the_results": {"notes": ["the search could add or remove atoms at the chemical potentials given, as if from a reservoir, and the interface energy includes what that gained; had the two crystals been their only source, with pure elements left over or the alloy's proportions shifted, the same cells would give 3.08 J/m², or less if those elements reacted in turn"]}, "run_times": ["structure search with the learned potential PET-MAD (104 atoms): 614 s on 16 vCPUs (AMD EPYC).", "r²SCAN relaxation in our DFT code (104 atoms): 186 s on 16 vCPUs (Intel Xeon).", "r²SCAN single point in our DFT code (104 atoms): 654 s on 16 vCPUs (AMD EPYC)."]}